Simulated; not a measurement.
{"formula": "Tl2Co(H2P2O7)2·2H2O", "space_group": "P-1", "property": "dielectric response", "method": {"name": "r²SCAN+U (U = 2.3 eV on Co) finite displacements for the vibrations and the Born charges, by forces and Berry phases, and HSE06 perturbation theory for the electronic permittivity, at 0 K, in its magnetic order", "program": "dft", "known_error": "In our tests of this method on magnetic insulators in which HSE06 gave a value, most of them with a U, the electronic permittivity was typically 5% from the measured one (12 crystals, whose mean errors reached 10%), and the static one typically 7% (15, many measured at room temperature, whose mean errors reached 21%), but no tested crystal was molecular or hydrogen-bonded."}, "notes": ["Perturbation theory here doesn't take r²SCAN with spin, so the electronic permittivity is HSE06's, on the same structure.", "Any group that turns in the real crystal, and would add to the static permittivity, is held here in one orientation.", "The indices and the reflectance, at normal incidence, hold well below the gap and above the vibrations, and the polarisability is by Clausius and Mossotti's relation. A single permittivity is a mean over directions, and the single index and the reflectance follow from the mean electronic permittivity. The principal indices are listed lowest first, and the birefringence is their spread.", "Tensors have x along a and y in the plane of a and b, and a Born tensor is that of the atom at its site's listed position, with a row for each direction of the field. An element's sites are numbered in the structure's order.", "The listed frequencies are harmonic, at Γ and transverse, with each degenerate set given once. Stability away from Γ wasn't calculated.", "The values leave out spin–orbit coupling.", "The remaining notes are on the crystal's structure and ground state.", "In our tests on oxides, the gap in r²SCAN with a U missed measured ones by 0.5 eV on average, and was about as often too wide as too narrow.", "r²SCAN+U can choose the wrong magnetic order, or give one to a crystal that really has none."], "caution": "Some of these results are doubtful; see the notes after them.", "structure": {"cell": {"a": 6.944, "b": 7.432, "c": 7.662, "alpha": 80.66, "beta": 72.16, "gamma": 84.79}, "sites": [["Tl", "2i", 0.3929, 0.7733, 0.1981], ["Co", "1a", 0, 0, 0], ["H", "2i", 0.1226, 0.1844, 0.6484], ["H", "2i", 0.1103, 0.3205, 0.7906], ["H", "2i", 0.2359, 0.4568, 0.0374], ["H", "2i", 0.4381, 0.234, 0.4196], ["P", "2i", 0.1634, 0.228, 0.2615], ["P", "2i", 0.2511, 0.6929, 0.7448], ["O", "2i", 0.0516, 0.2113, 0.7742], ["O", "2i", 0.0753, 0.738, 0.6444], ["O", "2i", 0.194, 0.1054, 0.1158], ["O", "2i", 0.2475, 0.1573, 0.4193], ["O", "2i", 0.2505, 0.4192, 0.1682], ["O", "2i", 0.226, 0.4991, 0.8429], ["O", "2i", 0.2451, 0.8347, 0.866], ["O", "2i", 0.4395, 0.7063, 0.5701]], "relaxed_in": "r²SCAN+U (U = 2.3 eV on Co)", "starting_structure": "a calculated one from the Materials Project"}, "values": {"static_permittivity": 7.88, "electronic_permittivity": 2.59, "ionic_permittivity": 5.29, "refractive_index": 1.61, "principal_refractive_indices": [1.59, 1.609, 1.626], "birefringence": 0.036, "reflectance_below_the_gap": 0.054, "electronic_polarisability_Å3_per_formula_unit": 30.7, "static_permittivity_tensor": [[8.94, -0.2, 0.52], [-0.2, 7.49, -0.44], [0.52, -0.44, 7.21]], "electronic_permittivity_tensor": [[2.61, -0.01, 0.05], [-0.01, 2.58, 0.02], [0.05, 0.02, 2.57]], "born_charges_e": [{"site": "Tl", "mean": 1.7, "tensor": [[1.75, -0.22, 0.17], [-0.23, 1.74, -0.03], [0.2, -0.05, 1.61]]}, {"site": "Co", "mean": 2.2, "tensor": [[2.18, -0.01, 0.18], [-0.08, 2.36, 0.18], [0.12, 0.08, 2.06]]}, {"site": "H1", "mean": 0.66, "tensor": [[0.35, -0.04, -0.02], [-0.04, 0.34, 0.19], [-0.11, 0.31, 1.31]]}, {"site": "H2", "mean": 0.62, "tensor": [[0.6, 0.37, 0.12], [0.38, 0.98, 0.19], [0.08, 0.11, 0.29]]}, {"site": "H3", "mean": 0.83, "tensor": [[0.44, -0.1, 0.33], [-0.24, 0.47, -0.6], [0.41, -0.18, 1.58]]}, {"site": "H4", "mean": 0.93, "tensor": [[1.98, 0.69, 0.05], [0.41, 0.48, 0.02], [0.05, 0, 0.32]]}, {"site": "P1", "mean": 3.46, "tensor": [[3.66, -0.21, -0.14], [0.07, 3.46, 0.24], [0.22, -0.19, 3.27]]}, {"site": "P2", "mean": 3.51, "tensor": [[3.46, -0.2, 0.12], [0.01, 3.69, -0.22], [-0.29, 0.11, 3.39]]}, {"site": "O1", "mean": -1.2, "tensor": [[-1.13, -0.14, -0.1], [-0.13, -1.17, 0], [0.01, -0.05, -1.31]]}, {"site": "O2", "mean": -1.77, "tensor": [[-3.02, 0.48, -0.02], [0.43, -1.03, -0.03], [-0.06, -0.03, -1.27]]}, {"site": "O3", "mean": -1.69, "tensor": [[-1.48, 0, -0.1], [-0.11, -2.08, -0.57], [-0.21, -0.38, -1.5]]}, {"site": "O4", "mean": -1.68, "tensor": [[-2.0, -0.12, -0.52], [-0.06, -1.09, -0.02], [-0.43, 0.02, -1.94]]}, {"site": "O5", "mean": -1.56, "tensor": [[-1.08, -0.32, 0.01], [-0.26, -1.92, 0.69], [-0.09, 0.55, -1.67]]}, {"site": "O6", "mean": -1.71, "tensor": [[-1.25, 0.13, -0.24], [-0.01, -2.26, 0.61], [-0.11, 0.42, -1.62]]}, {"site": "O7", "mean": -1.6, "tensor": [[-1.31, -0.01, -0.18], [0.01, -1.88, -0.59], [-0.13, -0.66, -1.61]]}, {"site": "O8", "mean": -1.6, "tensor": [[-2.06, -0.31, 0.43], [-0.19, -0.9, 0.02], [0.38, -0.01, -1.86]]}], "infrared_active_frequencies_cm-1": [39, 49, 57, 77, 86, 130, 149, 157, 170, 184, 210, 233, 255, 267, 316, 329, 365, 380, 410, 454, 471, 503, 523, 562, 579, 679, 726, 784, 839, 896, 913, 946, 966, 980, 1070, 1089, 1150, 1172, 1283, 1360, 1670, 2562, 2616, 3372, 3405], "permittivity_that_each_adds": [1.02, 0.79, 1.16, 0.12, 0.12, 0.03, 0.0, 0.1, 0.1, 0.19, 0.16, 0.04, 0.1, 0.05, 0.02, 0.14, 0.06, 0.03, 0.04, 0.04, 0.14, 0.04, 0.09, 0.03, 0.01, 0.02, 0.03, 0.04, 0.0, 0.01, 0.12, 0.02, 0.05, 0.02, 0.08, 0.02, 0.05, 0.06, 0.01, 0.01, 0.0, 0.04, 0.06, 0.01, 0.02], "other_optical_frequencies_cm-1": [30, 37, 46, 56, 85, 93, 110, 116, 138, 152, 173, 197, 234, 247, 299, 310, 350, 380, 408, 450, 467, 502, 530, 546, 580, 676, 725, 791, 826, 895, 916, 956, 969, 991, 1062, 1092, 1156, 1188, 1279, 1359, 1671, 2511, 2628, 3372, 3404], "highest_polar_longitudinal_frequency_cm-1": 3438}, "ground_state": {"method": "r²SCAN+U", "program": "dft", "energy_above_hull_meV_per_atom": 0, "magnetic_order": "ferromagnetic", "kind_of_order_is_decided_in_this_method": false}, "notes_on_the_results": {"notes": ["Of the 5.29 that the ions add to the mean permittivity, 1.16 comes from the vibration at 57 cm⁻¹ (kinetic energy 48% Tl, 35% O and 15% P), 1.02 from that at 39 cm⁻¹ (51% Tl, 28% O and 14% P) and 0.79 from that at 49 cm⁻¹ (46% Tl, 33% O and 11% P). The polar vibrations' mean frequency, weighted by what each adds and taken over inverse squares, is 61 cm⁻¹.", "The lowest optical vibration's kinetic energy is 98% Tl, and the highest one's 92% H.", "A proton lies in a short hydrogen bond, which harmonic vibrations describe poorly.", "The structure's symmetry forbids piezoelectricity.", "For comparison, the crystal was relaxed again and calculated wholly in PBEsol, with a U of 3.32 eV on Co. Its volume there is 0.7% larger. Its gap on the k-mesh is then 3.36 eV. That gives a mean electronic permittivity of 2.81 and a static one of 8.18, with the lowest vibration at 29 cm⁻¹. That relaxation, and any run in PBEsol with phonons or Berry phases, count in this record's times, but not in its values.", "The remaining notes are on the crystal's structure and ground state.", "The magnetic order is undecided, since the lowest states are too close to rank with confidence."]}, "run_times": {"this_property": ["r²SCAN+U finite-difference Γ-point phonons with their ground state (31 atoms, 36 k-points, spin-polarised): 21 min on 16 vCPUs (AMD EPYC).", "r²SCAN+U single point with Berry-phase polarisation, 94 runs (31 atoms, 36 k-points, spin-polarised): 9 to 82 s each on 16 vCPUs, summing to 38 min.", "HSE06 single point (31 atoms, 8 k-points, spin-polarised): 47 s on 16 vCPUs (AMD EPYC).", "HSE06 DFPT permittivity and Born charges with their ground state (31 atoms, 8 k-points, further k-points of its own for the field's response, spin-polarised): 3.8 min on 32 vCPUs (AMD EPYC).", "PBEsol+U single point, 2 runs (31 atoms, 36 k-points, spin-polarised): 10 to 11 s each on 16 vCPUs (AMD EPYC).", "PBEsol+U search for the lowest filling of the orbitals (31 atoms, 8 k-points, spin-polarised, light settings): 1.7 min on 4 vCPUs (Intel Xeon).", "PBEsol+U relaxation, 2 runs (31 atoms, spin-polarised): 37 s (120 k-points, 2 steps) and 49 s (36 k-points, 13 steps) on 16 vCPUs (AMD EPYC).", "PBEsol+U single point with band energies, 2 runs (31 atoms, 120 k-points, spin-polarised): 26 s (bands at 24 k-points) and 49 s (bands at 126 k-points) on 16 vCPUs (AMD EPYC).", "PBEsol+U DFPT Γ-point phonons, permittivity and Born charges with their ground state (31 atoms, 36 k-points, 4×4×4 k-mesh for the field's response in a reduced basis, spin-polarised): 50 min on 16 vCPUs (AMD EPYC).", "Together these used 32 vCPU-hours."]}}